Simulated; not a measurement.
{"formula": "C10H16Br3HgN", "space_group": "P-1", "property": "Bader charges", "method": {"name": "r²SCAN+rVV10, with Bader's analysis of the density", "program": "our DFT code", "known_error": "In our tests on over 100 crystals, our DFT code's and VASP's mean charges of an element differed by 0.01 e in the median, and by about 0.3 e at most, in perchlorates, where our DFT code's match a calculation with all the electrons."}, "notes": ["Sites are numbered by element in the order of the structure's list, and are given only where an element's atoms differ by 0.05 e or more.", "A Bader charge is not an oxidation state: in a salt it's usually smaller, and in an alloy it also counts how the atoms share the space.", "Our own script averages the atoms' charges, and gives any maximum of the density on a bond between two like atoms of a non-metal or metalloid to those atoms.", "The values leave out spin–orbit coupling.", "The remaining notes are on the crystal's structure and ground state.", "In a crystal of molecules, the gap in r²SCAN+rVV10 was typically 35 to 45% narrower than by G₀W₀ in our tests."], "structure": {"cell": {"a": 8.916, "b": 9.647, "c": 9.867, "alpha": 79.72, "beta": 71.14, "gamma": 61.92}, "sites": [["N", "2i", 0.1726, 0.1784, 0.1823], ["H", "2i", 0.0272, 0.4118, 0.2525], ["H", "2i", 0.0733, 0.1931, 0.4063], ["H", "2i", 0.0823, 0.651, 0.8292], ["H", "2i", 0.0963, 0.3909, 0.0627], ["H", "2i", 0.0743, 0.0948, 0.0628], ["H", "2i", 0.1332, 0.8374, 0.267], ["H", "2i", 0.1064, 0.2309, 0.716], ["H", "2i", 0.2238, 0.0007, 0.3424], ["H", "2i", 0.2561, 0.1359, 0.963], ["H", "2i", 0.2488, 0.7053, 0.574], ["H", "2i", 0.2917, 0.9639, 0.0783], ["H", "2i", 0.3265, 0.2344, 0.2663], ["H", "2i", 0.3881, 0.2296, 0.0752], ["H", "2i", 0.4184, 0.0365, 0.6275], ["H", "2i", 0.4404, 0.0496, 0.18], ["H", "2i", 0.489, 0.7744, 0.5535], ["Hg", "2i", 0.4557, 0.5233, 0.2074], ["C", "2i", 0.0035, 0.0759, 0.6978], ["C", "2i", 0.0429, 0.3455, 0.1663], ["C", "2i", 0.0414, 0.9276, 0.6602], ["C", "2i", 0.1083, 0.1083, 0.3282], ["C", "2i", 0.1381, 0.1147, 0.6878], ["C", "2i", 0.2005, 0.0859, 0.0627], ["C", "2i", 0.2176, 0.8191, 0.6083], ["C", "2i", 0.3133, 0.0053, 0.6374], ["C", "2i", 0.3454, 0.1726, 0.1755], ["C", "2i", 0.3529, 0.8584, 0.5965], ["Br", "2i", 0.2068, 0.5006, 0.4109], ["Br", "2i", 0.2901, 0.6905, 0.9791], ["Br", "2i", 0.4103, 0.2968, 0.7688]], "relaxed_in": "r²SCAN+rVV10", "starting_structure": "a measured one from the Crystallography Open Database"}, "values": {"mean_charges_e": {"N": -1.03, "H": 0.07, "Hg": 0.68, "C": 0.06, "Br": -0.49}, "charges_of_unlike_sites_e": {"C1": -0.05, "C2": 0.23, "C3": -0.03, "C4": 0.22, "C5": -0.04, "C6": 0.23, "C7": -0.06, "C8": -0.05, "C9": 0.22, "C10": -0.05, "Br1": -0.46, "Br2": -0.48, "Br3": -0.54}, "mean_basin_volumes_Å3": {"N": 7.3, "H": 6.2, "Hg": 25.1, "C": 10.2, "Br": 39.0}}, "ground_state": {"method": "r²SCAN+rVV10", "program": "our DFT code", "energy_above_hull_meV_per_atom": 112, "magnetic_order": "none"}, "run_times": {"this_property": ["Our DFT code, r²SCAN+rVV10 single point with Bader charges (62 atoms, 72 k-points): 21 s on 16 vCPUs (AMD EPYC)."]}}